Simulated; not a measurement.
{"formula": "V2Rh3Pt3", "space_group": "Pm", "property": "magnetic moments under pressure", "method": {"name": "r²SCAN, from cells of slightly less and more volume with the shape and atoms relaxed, at 0 K", "program": "dft", "known_error": "In our tests of r²SCAN on three strongly magnetic metals, the net moment's fall with pressure was within 12% of the measured one in two of them, but three times too small in YFe₂, and in 29 crystals whose d ln m/d ln V was 1 or more, another meta-GGA found no magnetic order in half, and typically differed by a factor of two in the rest."}, "notes": ["The values leave out spin–orbit coupling."], "caution": "The crystal's structure or ground state is in some doubt; see the notes after the results.", "structure": {"cell": {"a": 5.438, "b": 4.348, "c": 5.46, "beta": 119.63}, "sites": [["V", "1a", 0, 0, 0], ["V", "1b", 0.3322, 0.5, 0.6805], ["Rh", "1a", 0.0037, 0, 0.5118], ["Rh", "1a", 0.5004, 0, 1.0032], ["Rh", "1b", 0.8395, 0.5, 0.6785], ["Pt", "1a", 0.502, 0, 0.5132], ["Pt", "1b", 0.3309, 0.5, 0.1728], ["Pt", "1b", 0.8374, 0.5, 0.1767]], "relaxed_in": "r²SCAN", "starting_structure": "a calculated one from the Open Quantum Materials Database"}, "values": {"log_moment_slope_with_log_volume": 12.7, "hydrostatic_bulk_modulus_GPa": 259}, "ground_state": {"method": "r²SCAN", "program": "dft", "energy_above_hull_meV_per_atom": 1, "magnetic_order": "ferrimagnetic", "kind_of_order_is_decided_in_this_method": false}, "notes_on_the_results": {"notes": ["With 2% less and more volume (steps of 0.02 in ln V), and the shape and atoms relaxed, in the same magnetic order, the pressure changes by +5.50 and −4.84 GPa, which is a bulk modulus of 259 GPa. Each 1% of volume changes a by 0.32%, b by 0.34% and c by 0.34%, and the angles too.", "The integral of the spin density's size, which is 0.32 μB per atom, changes by −22.87% when squeezed and by +27.94% when stretched, so d ln m/d ln V is 12.70. The net moment changes by −0.121 and +0.172 μB per formula unit.", "The remaining notes are on the crystal's structure and ground state.", "DFT often gives a metal weak moments that the real one lacks, so this one's may not be real."]}, "run_times": {"this_property": ["r²SCAN relaxation in a fixed cell, 9 runs (8 atoms, 900 k-points, spin-polarised): from 60 s (2 steps) to 1.9 min (4 steps) on 16 vCPUs, summing to 13 min."]}}